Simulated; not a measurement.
{"formula": "Y4NiPd3", "space_group": "Pmm2", "property": "orbital make-up of the electronic states", "method": {"name": "r²SCAN, with Löwdin's projections of the states", "program": "our DFT code", "known_error": "In our tests on 61 crystals, our DFT code and VASP agreed within 0.05 eV on a centre and 1 point on a share nine times in ten, but another choice of orbitals often changes a share by 10 to 60% of itself, and typically moves a centre by 0.1 eV, or by 0.3 for an early metal's d and 0.7 for a metal's p."}, "notes": ["Our DFT code projects the states on free atoms' orbitals, made orthogonal by Löwdin's method, and our own script averages over energy, so counts and shares are approximate.", "A shell's centre is the mean energy of the middle 80% of its filled states, over all its element's atoms, and its marks are the means around their 10% and 90% points. Its count includes its share of the bonds, so a formally empty shell has one too.", "Energies are from the Fermi level, and states are counted down to −12 eV, or −17 for Y 4d. A shell may have gaps between its marks, so its centre is a mean and needn't be a level. Weight in a distant band can pull a mark far out, and the centre too.", "Densities of states are of both spins, and are converged to about 5%, except beside narrow peaks and in dips. Those at the Fermi level are averaged over about 0.1 eV, so beside a steep edge they take in its tail.", "The rest of the states lies in shells that aren't named, such as most elements' outer s, or in no orbital, as between the atoms. Most metals' empty p shells aren't projected on, so their neighbours' counts and shares take in part of that weight.", "The d shell of Y is wide enough to take in part of the neighbours' states, so its weight in the filled states and at the Fermi level can be too high."], "values": {"filled_shells": {"Y 4d": {"electrons_per_atom": 2.0, "centre_eV": -2.13, "lower_mark_eV": -4.2, "upper_mark_eV": -0.2}, "Ni 3d": {"electrons_per_atom": 8.9, "centre_eV": -1.58, "lower_mark_eV": -2.4, "upper_mark_eV": -1.1}, "Pd 4d": {"electrons_per_atom": 9.3, "centre_eV": -3.49, "lower_mark_eV": -4.3, "upper_mark_eV": -2.4}}, "states_at_the_fermi_level_per_eV_per_atom": 0.65, "mean_states_per_eV_per_atom_in_ranges_from_the_fermi_level": {"−1.5 to 0 eV": 0.75, "−0.3 to 0 eV": 0.68, "0 to 0.3 eV": 0.64, "0 to 1.5 eV": 0.79}, "shares_at_the_fermi_level_percent": {"Y 4d": 62, "Pd 4d": 6, "Ni 3d": 6, "the rest": 26}, "states_at_the_fermi_level_per_eV_per_atom_of_its_element": {"Y 4d": 0.81, "Ni 3d": 0.32, "Pd 4d": 0.11}}, "structure": {"cell": {"a": 3.743, "b": 4.486, "c": 10.374}, "sites": [["Y", "1a", 0, 0, 0], ["Y", "1b", 0, 0.5, 0.2842], ["Y", "1c", 0.5, 0, 0.5143], ["Y", "1d", 0.5, 0.5, 0.782], ["Ni", "1a", 0, 0, 0.7248], ["Pd", "1b", 0, 0.5, 0.5669], ["Pd", "1c", 0.5, 0, 0.2309], ["Pd", "1d", 0.5, 0.5, 0.0605]], "relaxed_in": "r²SCAN", "starting_structure": "a calculated one from the Alexandria database"}, "ground_state": {"method": "r²SCAN", "program": "our DFT code", "energy_above_hull_meV_per_atom": 11, "magnetic_order": "none"}, "notes_on_the_results": {"notes": ["Within 1.5 eV of the Fermi level the density of states, per eV and atom and averaged over about 0.1 eV, is highest (2.32) at the lower end of that range. Within 1.5 eV of the Fermi level it is lowest (0.24) at −0.95 eV."]}, "run_times": {"this_property": ["Our DFT code, r²SCAN single point with density of states (8 atoms, 320 k-points, 1,890-point k-mesh for the density of states): 84 s on 16 vCPUs (Intel Xeon)."]}}